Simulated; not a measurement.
{"property": "adsorption energy", "adsorbate": "HCl", "adsorbate_name": "hydrogen chloride", "adsorbate_formula": "HCl", "surface": "bare amorphous InGaZnO₄", "series": ["Adsorption of the hydrides of Si, P, S and Cl on bare amorphous InGaZnO₄, changing the element", "Adsorption of the hydrogen halides on bare amorphous InGaZnO₄, changing the halogen", "Adsorption of chlorinating gases on bare amorphous InGaZnO₄, changing the gas"], "definition": "The energy of the slab with one adsorbate, less those of the relaxed clean slab and the free adsorbate, so that a negative one means binding. It has no zero-point, thermal or spin–orbit term.", "method": "Plane-wave PAW DFT, with a dipole correction and Gaussian smearing of 0.01 eV, extrapolated to none. r²SCAN+rVV10 relaxed the slabs at a cutoff of 570 eV with the Γ point. rev-vdW-DF2, RPBE-D3, HSE06-D3 and ωB97M-V are self-consistent single points on those structures, at 510 eV (570 for ωB97M-V). D3 is the dftd3 library's, with zero damping for RPBE and Becke–Johnson damping for HSE06. The free adsorbate is in a box, at Γ. The DFT code's cutoffs are the middle of a smooth edge, and its single points have its search for lower electronic states. The slab's runs have no spin, and that with the adsorbate was tested for a magnetic state.", "slab": "The slab was cut from a glass that the learned potential PET-MAD-S 1.6 quenched from the melt, and that r²SCAN+rVV10 relaxed to zero stress. Its lower part is held, and carries three split water molecules. That potential placed the water, and annealed the slab, and r²SCAN+rVV10 then chose among several forms. Its cell has 51 O, 12 Zn, 12 In, 12 Ga and 6 H, and one adsorbate on one side, which is 0.86 per nm².", "search": "The learned potential PET-MAD with D3 proposed poses from 80 starts and 24 further moves, and a second search proposed other sites for a product. DFT took a few steps in 17 trials, and went on to relax 11. The search was for the whole molecule, and didn't look for its reactions, whose products may lie much lower. Whichever whole structure was lowest was relaxed further, with a tolerance of 0.005 eV/Å, and 1 that then reacted was dropped, with any similar ones. Starts were put in contact, so a barrier may lie between the gas and a structure here.", "known_errors": "Against 25 measured energies of small molecules on bare MgO, TiO₂ and ZnO, r²SCAN+rVV10 passed our check. It missed them by 0.12 eV on average (20% of their mean), always binding too strongly, and changes between like cases by 0.08 eV (23%). The other methods' errors in the energies were 9% in rev-vdW-DF2, 17% in RPBE-D3, 24% in HSE06-D3 and 19% in ωB97M-V. None of those adsorbates had Cl, so this case counts as unchecked. In 76 adsorptions of molecules on silicon and, less often, its oxide and nitride, mostly weak ones, the mean differences from our values corrected to CCSD(T) were 8% (0.05 eV) for r²SCAN+rVV10, 10% for rev-vdW-DF2, 12% for ωB97M-V, 15% for RPBE-D3 and 17% for HSE06-D3. In 70 random cases, two searches that were at least as thorough as this one differed by over 0.05 eV in five (by up to 1.2 eV, or about 50%), and in a sixth only one of them found a minimum with the molecule whole. So a lower structure is missed in a few per cent or more. In 25 cases, 1.3 to 2 times the area moved the energy by 0.02 eV on average (1%), and 0.19 at most. In 27 cases on nine crystalline faces, a slab half as thick again moved it by 0.01 eV on average (1%) and 0.08 at most, but on rutile TiO₂(110) the thickness moved it by up to 0.3 eV (12%). ", "notes": ["This is one patch of 1.2 nm² of one glass, whose sites differ from each other and from other patches'."], "adsorption_energy_eV": {"r²SCAN+rVV10": -0.35, "rev-vdW-DF2": -0.21, "RPBE-D3": -0.19, "HSE06-D3": -0.28, "ωB97M-V": -0.27}, "agreement": "The 5 functionals agree on the sign. They span 0.16 eV, or 46% of r²SCAN+rVV10's value.", "lower_product_from_another_start": {"about": "So in r²SCAN+rVV10 the whole adsorbate is at best metastable. The barrier to this wasn't calculated and may be high, and other products may lie lower.", "binding": "It is split into Cl (bonded to the surface's Zn) and H (bonded to the surface's O). Within the adsorbate 1 Cl–H bond opened.", "energy_from_the_same_zero_eV": {"r²SCAN+rVV10": -2.61, "rev-vdW-DF2": -2.28, "RPBE-D3": -2.18, "HSE06-D3": -2.63, "ωB97M-V": -2.65}}, "in_r²SCAN+rVV10": {"geometry": {"about": "A bond here is a distance within 0.4 Å of the sum of two covalent radii, or 0.3 Å with H.", "binding": "No atom of it is within bonding distance of the surface. It donates 1 hydrogen bond.", "hydrogen_bonds_ang": [{"adsorbate Cl–H···O": 1.77}], "height_of_its_lowest_Cl_over_the_outermost_O_ang": -1.12, "its_most_changed_bonds_free_and_adsorbed_ang": {"Cl–H": [[1.278, 1.322]]}, "largest_move_in_the_slab_but_for_H_ang": {"O": 0.21}, "shortest_distance_to_its_periodic_images_ang": 9.91}, "parts_of_the_energy_eV": {"straining_the_slab": 0.13, "straining_the_adsorbate": 0.03, "joining_the_two_in_those_shapes": -0.51}, "rVV10's_term_within_the_whole_eV": -0.21, "bader_charges_e": {"net_on_the_adsorbate's_atoms": -0.04, "at_its_closest_bonds_before_and_after": {"adsorbate H": [0.29, 0.35], "surface O (which had bonds to 2 Ga and 1 Zn)": [-1.3, -1.29]}}, "dipole_of_the_free_adsorbate_debye": 1.12, "shift_of_the_vacuum_level_on_adsorption_eV": 0.1, "vibrations": {"about": "Harmonic and unscaled. The slab is fixed. Modes against the surface are rough, and those under 100 cm⁻¹ aren't listed.", "free_per_cm": [2974], "adsorbed_per_cm": [2353, 709, 600, 124], "change_of_zero_point_energy_on_adsorption_eV": 0.06}, "structure": {"about": "In Å, from the slab's nearest atom, with z along the outward normal.", "cell_ang": [[10.829, 0.0, 0.0], [0.318, 10.751, 0.0], [0.0, 0.0, 28.0]], "adsorbate": ["Cl -0.77 -2.30 1.91", "H -0.36 -1.41 1.01"], "nearest_atoms_of_the_slab": ["O 0.00 0.00 0.00", "Zn -1.91 0.26 0.00", "Ga 1.31 0.62 1.20", "Ga 1.35 -0.78 -1.22", "O 1.78 -0.30 2.69", "O 1.36 -2.63 -1.18", "Ga -1.10 -5.00 0.54", "O -1.89 -5.14 2.12", "O 2.57 -0.48 0.21", "O -1.57 -3.81 -0.79", "O -2.53 -0.97 -1.41", "Ga 2.85 -1.45 1.78", "O -3.26 0.50 1.35", "O 0.75 -5.37 0.59", "Zn -0.10 -3.74 -2.04"]}}, "orbital_levels_from_the_vacuum_eV": {"about": "A thin slab's edges differ from a thick crystal's, and may be those of either face. An empty level within 1.2 eV of the vacuum is left out.", "r²SCAN+rVV10": {"clean_slab_over_the_whole_zone": {"highest_filled": -7.22, "lowest_empty": -5.28}, "free_adsorbate": {"highest_filled": -8.34}, "with_the_adsorbate_on_the_mesh": {"highest_filled": -7.25, "lowest_empty": -5.36, "shares_of_those_on_the_adsorbate": [0.05, 0.01]}}, "HSE06": {"clean_slab_over_the_whole_zone": {"highest_filled": -8.01, "lowest_empty": -4.99}, "free_adsorbate": {"highest_filled": -9.09}, "with_the_adsorbate_on_the_mesh": {"highest_filled": -8.05, "lowest_empty": -5.08, "shares_of_those_on_the_adsorbate": [0.07, 0.01]}}}, "runs_below": "They are those on the slab with its adsorbate, and any that ran out of memory. The references' had like inputs, and are left out with their warnings. The first steps were stopped after six on purpose, which the DFT code can call a failure.", "run_times": ["search for poses with the learned potential PET-MAD-S 1.6.0 and D3 (95 atoms): 1,195 s on 16 vCPUs (AMD EPYC).", "r²SCAN+rVV10 first steps from several poses in the DFT code, 5 runs (95 atoms): 134 to 325 s each on 8 vCPUs (AMD EPYC).", "r²SCAN+rVV10 relaxation, 11 runs (95 atoms): 96 to 565 s each on 8 vCPUs (AMD EPYC, AMD EPYC 9755).", "relaxations with a learned potential, and not DFT (95 atoms): 28 s on one shared H100.", "r²SCAN+rVV10 forces at displaced structures, for vibrations, in the DFT code, 2 runs (95 atoms): 371 to 534 s each on 8 vCPUs (AMD EPYC, AMD EPYC 9755).", "r²SCAN+rVV10 single point, 3 runs (95 atoms): 113 to 234 s each on 8 vCPUs (AMD EPYC, AMD EPYC 9755).", "rev-vdW-DF2 and RPBE single points, 2 runs (95 atoms): 41 to 58 s each on 8 vCPUs (AMD EPYC, AMD EPYC 9755).", "HSE06 single point (95 atoms): 422 s on 8 vCPUs (AMD EPYC 9755).", "ωB97M-V single point (95 atoms): 1,384 s on 8 vCPUs (AMD EPYC 9755).", "HSE06 single point (95 atoms): 18 s on one H200.", "ωB97M-V single point (95 atoms): 17 s on one H200."]}